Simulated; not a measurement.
{"formula": "C18H16O2", "space_group": "P2_1/c", "property": "orbital make-up of the electronic states", "method": {"name": "r²SCAN+rVV10, with Löwdin's projections of the states", "program": "our DFT code", "known_error": "In our tests on 61 crystals, our DFT code and VASP agreed within 0.05 eV on a centre and 1 point on a share nine times in ten, but another choice of orbitals often changes a share by 10 to 60% of itself, and typically moves a centre by 0.1 eV, or by 0.3 for an early metal's d and 0.7 for a metal's p."}, "notes": ["Our DFT code projects the states on free atoms' orbitals, made orthogonal by Löwdin's method, and our own script averages over energy, so counts and shares are approximate.", "A shell's centre is the mean energy of the middle 80% of its filled states, over all its element's atoms, and its marks are the means around their 10% and 90% points. Its count includes its share of the bonds, so a formally empty shell has one too.", "What a shell has below the lowest energy that is counted, as in the 2s bands of N, O and F, is left out, so its count can be short.", "Energies are from the valence-band top, and states are counted down to −12 eV. A shell may have gaps between its marks, so its centre is a mean and needn't be a level. Weight in a distant band can pull a mark far out, and the centre too.", "The shares of the highest filled and the lowest empty state are means over any states that are degenerate with them. Those within 0.3 eV can differ, since a flatter band nearby can outweigh that state.", "The rest of the states lies in shells that aren't named, such as most elements' outer s, or in no orbital, as between the atoms.", "The remaining notes are on the crystal's structure and ground state.", "In a crystal of molecules, the gap in r²SCAN+rVV10 was typically 35 to 45% narrower than by G₀W₀ in our tests."], "values": {"filled_shells": {"C 2p": {"electrons_per_atom": 2.8, "centre_eV": -5.03, "lower_mark_eV": -9.2, "upper_mark_eV": -1.3}, "H 1s": {"electrons_per_atom": 0.7, "centre_eV": -5.67, "lower_mark_eV": -9.5, "upper_mark_eV": -3.1}, "O 2p": {"electrons_per_atom": 4.6, "centre_eV": -4.03, "lower_mark_eV": -7.3, "upper_mark_eV": -0.8}}, "shares_within_0.3_eV_of_the_valence_band_top_percent": {"C 2p": 76, "O 2p": 18, "H 1s": 4, "the rest": 2}, "shares_within_0.3_eV_of_the_conduction_band_bottom_percent": {"C 2p": 70, "O 2p": 16, "H 1s": 7, "the rest": 7}, "shares_of_the_highest_filled_state_percent": {"C 2p": 77, "O 2p": 18, "H 1s": 4, "the rest": 2}, "shares_of_the_lowest_empty_state_percent": {"C 2p": 69, "O 2p": 16, "H 1s": 8, "the rest": 7}}, "structure": {"cell": {"a": 6.023, "b": 12.646, "c": 8.518, "beta": 105.67}, "sites": [["C", "4e", 0.0551, 0.0201, 0.2588], ["C", "4e", 0.112, 0.6563, 0.5071], ["C", "4e", 0.1202, 0.1582, 0.0799], ["C", "4e", 0.15, 0.5685, 0.8769], ["C", "4e", 0.1803, 0.5264, 0.3175], ["C", "4e", 0.1973, 0.7148, 0.6667], ["C", "4e", 0.2026, 0.0914, 0.2125], ["C", "4e", 0.2632, 0.5943, 0.448], ["C", "4e", 0.3044, 0.6399, 0.8074], ["H", "4e", 0.0073, 0.6144, 0.8988], ["H", "4e", 0.054, 0.7575, 0.6931], ["H", "4e", 0.2388, 0.21, 0.0409], ["H", "4e", 0.257, 0.5373, 0.9922], ["H", "4e", 0.2969, 0.0263, 0.7782], ["H", "4e", 0.3323, 0.7287, 0.1613], ["H", "4e", 0.3854, 0.0905, 0.2752], ["H", "4e", 0.4461, 0.5954, 0.5098], ["O", "4e", 0.487, 0.1351, 0.6383]], "relaxed_in": "r²SCAN+rVV10", "starting_structure": "a measured one from the Crystallography Open Database"}, "ground_state": {"method": "r²SCAN+rVV10", "program": "our DFT code", "energy_above_hull_meV_per_atom": 176, "magnetic_order": "none"}, "run_times": {"this_property": ["Our DFT code, r²SCAN+rVV10 single point with density of states (72 atoms, 45 k-points, 350-point k-mesh for the density of states): 3.6 min on 16 vCPUs (Intel Xeon)."]}}